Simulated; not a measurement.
{"fragment": "CH3CHCHC", "formula": "C4H5", "face": "RhAl(110)", "about": "Part of a network of reactions for the thermal atomic layer deposition of RhAl on itself. The slab was cut from the crystal at rev-vdW-DF2's lattice (a = 2.990 Å), and is 6.4 Å thick, with its lowest 50% of atoms held and Al and Rh outermost. In rev-vdW-DF2 it had the lowest surface energy of 8 endings of 5 low-index faces that aren't polar, each in its smallest cell, at chemical potentials midway between those of the film's equilibria with its two neighbouring solids. In rev-vdW-DF2's tests of this slab with Cl, CO and an adatom, a finer k-mesh than the energies' moved an energy of adsorption by up to 0.04 eV (2.3%), a wider cell (where the site was the same) by 0.009 eV (0.5%), and more held layers by 0.06 eV (3.7%), where the percentages are of those energies' mean size.", "method": "Plane-wave PAW DFT. rev-vdW-DF2 made the structures and vibrations, from starts that learned potentials proposed, and r²SCAN+rVV10, optB88-vdW and RPBE are single points on those structures. optB88-vdW is close kin to rev-vdW-DF2, so their agreement shows little, and RPBE has no dispersion, so it binds large fragments too weakly. A star marks what is adsorbed. Each fragment is alone in its cell on a clean face, where a film that grows is crowded and rough. Energies are electronic, with no zero-point energy unless they say so. The slab is Al32Rh32, with its lowest 32 atoms held, in a cell of 1.01 nm² by 25 Å, with a dipole correction. Its k-mesh is 2×2 shifted for structures and 3×3 for energies, which are extrapolated from a Gaussian smearing of 0.2 eV. Each energy had a search for lower electronic states. rev-vdW-DF2's also tested for a magnet, and the other methods have spin only where it found one. Free molecules and solids were relaxed in rev-vdW-DF2 too, in cells and meshes of their own, and each method has one cutoff for them and the slab. Atoms count as bonded within 1.22 times the sum of their covalent radii plus 0.1 Å, and hollows of different stacking aren't told apart. Wavenumbers are with the slab held still, so by the reduced mass the stretch of a bond to one of its atoms is too low, by up to about half where that atom is much the lighter.", "search": "The learned potential PET-MAD relaxed 112 starts, which were made by docking it at random sites. It then tried 64 changes to the lowest. Another learned potential relaxed 144 more starts. DFT relaxed 5 of the proposed structures.", "known_errors": ["Against 9 binding energies of H, O and small molecules on Ru, Rh and Ir, derived from measurements, the mean absolute error was 0.33 eV (29% of the mean size) in rev-vdW-DF2, 0.49 (43%) in r²SCAN+rVV10, 0.33 (29%) in optB88-vdW and 0.29 (25%) in RPBE. In rev-vdW-DF2, all of them were too strong. RPBE's error is mostly that of NH₃ and two alkanes, which it binds too weakly or not at all. In rev-vdW-DF2, 7 differences between them of over 0.2 eV (0.61 on average) were 25% off, and 100% had the right sign. So rev-vdW-DF2 missed our pass mark (0.2 eV and 25%, with differences under 50% off and 85% right in sign). Trends between faces are barely tested. No measured case had a halogen, a precursor or a large ligand, or was on Mo or a compound.", "A random 75 early fragments were searched again, about three times as hard and from another seed. In rev-vdW-DF2 that found a state over 0.1 eV lower (3% of a mean formation energy) in 6 of them, by at most 0.8 eV. The larger ones among them had had about 50 to 65 starts on PET-MAD, where later ones have 112."], "first_starts_that_became_something_else_on_PET-MAD": {"cyclo[CCH(CH3)CH]*": 2}, "formation_energy_eV": {"reaction": "4 CH4(g) → CH3CHCHC* + 5.5 H2(g)", "rev-vdW-DF2": 4.22, "r²SCAN+rVV10": 4.66, "optB88-vdW": 4.23, "RPBE": 5.56, "range": "1.34 eV, 29% of their mean size (0.44 eV without RPBE)", "signs": "agree"}, "in_rev-vdW-DF2": {"bonded": "C to 1 Al and 2 Rh; C to 1 Rh (×2)", "bonds_to_the_slab_Å": {"C1–Al(s)": [1.95], "C1–Rh(s)": [2.02, 2.22], "C2–Rh(s)": [2.25], "C4–Rh(s)": [2.35]}, "own_bonds_Å": {"C1–C2": 1.42, "C2–H3": 1.1, "C2–C4": 1.42, "C4–H5": 1.1, "C4–C6": 1.5, "C6–H7": 1.1, "C6–H8": 1.1, "C6–H9": 1.1}, "bader_charge_e": -0.87, "bader_charges_e": {"C1": -0.86, "C2": -0.06, "H3": 0.04, "C4": -0.08, "H5": 0.02, "C6": 0.03, "H7": 0.01, "H8": 0.02, "H9": 0.02}, "work_function_eV": {"clean": 5.05, "with_it": 4.45}, "d_band_centre_of_the_bonded_atoms_when_clean_eV": -1.61, "largest_move_of_a_slab_atom_Å": 0.27, "wavenumbers_cm-1": "62 114 204 218 262 314 375 428 484 610 840 875 931 1001 1084 1186 1191 1277 1355 1406 1427 1445 2915 2969 2978 3002 3017", "poses_and_their_eV_above_it_on_the_structures_mesh": [["C to 1 Al and 2 Rh; C to 1 Rh (×2)", 0.0], ["C to 1 Al and 2 Rh; C to 1 Rh (×2)", 0.13], ["C to 2 Rh", 0.26], ["C to 2 Al and 2 Rh; C to 1 Rh (×2)", 0.29], ["C to 2 Al and 2 Rh", 0.44]], "structure_Å": "C1 0.00 0.00 1.22; C2 1.08 0.21 2.11; H3 1.62 -0.64 2.57; C4 1.56 1.52 2.33; H5 0.80 2.31 2.32; C6 2.78 1.81 3.15; H7 3.52 1.00 3.09; H8 2.49 1.92 4.21; H9 3.26 2.75 2.85; Al(s) -1.21 1.08 0.14; Rh(s) -0.04 -1.51 -0.13; Rh(s) 1.66 0.92 0.07"}, "run_times": ["a search for a fragment's poses with the learned potential PET-MAD (73 atoms): 262 s on 16 vCPUs (AMD EPYC).", "relaxations with a learned potential, and not DFT (73 atoms): 12 s on one shared H100.", "rev-vdW-DF2 relaxation of a slab, 6 runs (64 to 73 atoms): 21 to 286 s each on 16 vCPUs (AMD EPYC, Intel Xeon).", "rev-vdW-DF2 single point on a slab, with a search for lower electronic states, 3 runs (64 to 73 atoms): 12 to 527 s each on 16 vCPUs (AMD EPYC, Intel Xeon).", "r²SCAN+rVV10 single point on a slab, with a search for lower electronic states, 2 runs (64 to 73 atoms): 72 to 86 s each on 16 vCPUs (AMD EPYC).", "optB88-vdW single point on a slab, with a search for lower electronic states, 2 runs (64 to 73 atoms): 21 to 44 s each on 16 vCPUs (AMD EPYC).", "RPBE single point on a slab, with a search for lower electronic states, 2 runs (64 to 73 atoms): 18 to 26 s each on 16 vCPUs (AMD EPYC).", "rev-vdW-DF2 force constants of an adsorbate by finite differences in the DFT code, 2 runs (73 atoms): 297 to 473 s each on 16 vCPUs (AMD EPYC, Intel Xeon)."]}